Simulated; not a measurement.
{"formula": "NdAsO4", "space_group": "I4_1/a", "property": "band gap under pressure", "method": {"name": "r²SCAN, from cells of slightly less and more volume with the shape and atoms relaxed, at 0 K", "program": "our DFT code", "known_error": "In our tests of r²SCAN on nine mostly stiff crystals without moments, the gap's dE/d ln V was on average 1.0 eV from the measured one and its dE/dP 7 meV per GPa, though a soft crystal's error per GPa can be many times that; none of those tests used our PAW files with 4f in the core."}, "notes": ["With 4f held in the core, the band edges are those of the other electrons, and the real crystal may have a 4f level between them.", "The remaining notes are on the crystal's structure and ground state.", "Nd is calculated as trivalent, with its 4f electrons held in the core, so their moment and levels are left out. Its PAW file is pslibrary's, regenerated with an added f projector that was set by agreement with VASP.", "The gap in r²SCAN is usually too narrow, but the 4f levels that are left out, above all Pr's and Tb's, can really lie inside a wide gap, and make the real one narrower still."], "values": {"gap_slope_with_pressure_meV_per_GPa": 40.6, "gap_slope_with_log_volume_eV": -6.02, "least_direct_gap_slope_with_log_volume_eV": -6.02, "hydrostatic_bulk_modulus_GPa": 148}, "structure": {"origin_choice": 2, "cell": {"a": 5.121, "c": 11.634}, "sites": [["Nd", "4a", 0, 0.25, 0.125], ["As", "4b", 0, 0.25, 0.625], ["O", "16f", 0.1351, 0.004, 0.7024]], "relaxed_in": "r²SCAN", "starting_structure": "a calculated one from the Materials Project"}, "ground_state": {"method": "r²SCAN", "program": "our DFT code", "energy_above_hull_meV_per_atom": 0, "band_gap_eV": 5.01, "magnetic_order_without_4f_moments": "none"}, "notes_on_the_results": {"notes": ["With 2% less and more volume (steps of 0.02 in ln V), and the shape and atoms relaxed, the pressure changes by +3.11 and −2.82 GPa, which is a bulk modulus of 148 GPa. Each 1% of volume changes a by 0.29% and c by 0.43%.", "The r²SCAN gap changes by +122 meV when squeezed and by −119 meV when stretched, so dE/d ln V is −6.02 eV and dE/dP is 40.6 meV per GPa.", "The gap stays direct, so the least direct gap has nearly the same slope."]}, "run_times": {"this_property": ["Our DFT code, r²SCAN relaxation in a fixed cell, 5 runs (12 atoms, 256 k-points): from 8 s (1 step) to 12 s (4 steps) on 16 vCPUs (AMD EPYC), summing to 47 s.", "Our DFT code, r²SCAN single point with band energies, 3 runs (12 atoms, 75 k-points, bands at 24 k-points): 12 s each on 4 vCPUs (AMD EPYC), summing to 36 s.", "Together these used 15 vCPU-minutes."]}}